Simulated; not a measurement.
{"formula": "WCoSi", "space_group": "Pnma", "property": "magnetic ordering temperature, exchange couplings and magnons", "method": {"name": "r²SCAN linear response, with a classical Monte Carlo", "program": "The DFT code and UppASD 6.0.2"}, "notes": ["The spins are turned slightly, with all the electrons free to relax, and the energy is mapped on E = −Σ J e·e over pairs of unit vectors, so a positive J favours parallel spins.", "The response is on a k-mesh of 686 points, with 132 empty bands and a smearing of 0.1 eV.", "The model leaves out anisotropy, which can hold a collinear order against a small gain.", "The Curie–Weiss temperature is much rougher than an ordering temperature, and can have the wrong sign where couplings compete.", "A coupling's neighbours are the number of such pairs that an atom of its first site has, on average.", "The values leave out spin–orbit coupling.", "The remaining notes are on the crystal's structure and ground state.", "r²SCAN puts the magnetic metals Cr, Fe and Co too low in energy beside many of their compounds, so one that has been made can seem unstable, most of all where that element is among its competing phases."], "caution": "Some of these results are doubtful; see the notes after them.", "values": {"neel_temperature_K": null, "mean_field_temperature_K": null, "curie_weiss_temperature_K": 30, "model_keeps_the_order": false, "magnon_bandwidth_meV": null, "mean_spins_with_what_they_induce_μB": {"Co": 0.28}, "chief_couplings": [{"pair": "Co–Co", "distance_Å": 2.66, "neighbours": 2, "spins": "parallel", "J_meV": 7.95}, {"pair": "Co–Co", "distance_Å": 3.57, "neighbours": 2, "spins": "parallel", "J_meV": -0.78}, {"pair": "Co–Co", "distance_Å": 3.97, "neighbours": 2, "spins": "opposed", "J_meV": 1.28}, {"pair": "Co–Co", "distance_Å": 4.07, "neighbours": 4, "spins": "opposed", "J_meV": -0.28}, {"pair": "Co–Co", "distance_Å": 4.7, "neighbours": 2, "spins": "parallel", "J_meV": 1.18}, {"pair": "Co–Co", "distance_Å": 5.34, "neighbours": 4, "spins": "opposed", "J_meV": -0.42}, {"pair": "Co–Co", "distance_Å": 6.53, "neighbours": 2, "spins": "parallel", "J_meV": -1.06}]}, "structure": {"cell": {"a": 6.037, "b": 3.574, "c": 6.876}, "sites": [["W", "4c", 0.0242, 0.25, 0.1681], ["Co", "4c", 0.1471, 0.25, 0.5623], ["Si", "4c", 0.2794, 0.25, 0.876]], "relaxed_in": "r²SCAN", "starting_structure": "a calculated one from the Open Quantum Materials Database"}, "ground_state": {"method": "r²SCAN", "program": "dft", "energy_above_hull_meV_per_atom": 85, "magnetic_order": "antiferromagnetic", "kind_of_order_is_decided_in_this_method": false}, "notes_on_the_results": {"notes": ["In this calculation it is a metal.", "All of one atom's couplings add up to: Co +14.3 meV. In such a sum each counts as positive where it favours this order. The model fades them out between 7 and 14 Å, and each sum is of the faded ones, though the chief couplings are given whole. In the model, parallel spins lie 3.3 meV per spin above this order, with the structure held.", "Cooled in UppASD, the model ends in a spiral or canted state, 4.9 meV per spin below this order. That gain is 40.6% of the cooled state's energy. In that state the Co–Co pairs at 6.53 Å that are parallel in this order have a mean cosine of −0.99, and the Co–Co pairs at 7.75 Å that are parallel in this order have a mean cosine of −0.96.", "In a classical Monte Carlo (UppASD) the cooled state orders at 63 K, against 93 K in mean field. Since that state isn't the collinear order that was calculated, neither of its temperatures is given as a value. Couplings from small turns may not hold so far from the calculated order, so they suggest only that turning some spins would lower it. Moments this small change their size as they turn, which the model leaves out, so the temperatures may be wrong by a factor of two or more.", "The remaining notes are on the crystal's structure and ground state.", "The crystal lies 85 meV per atom above another structure of this formula, one from our own calculations in space group Ama2.", "The magnetic order is undecided, since the lowest states are too close to rank with confidence. DFT often gives a metal weak moments that the real one lacks, so this one's may not be real."]}, "run_times": {"this_property": ["r²SCAN single point (12 atoms, 108 k-points, spin-polarised, light settings): 10 s on 4 vCPUs (AMD EPYC).", "r²SCAN single point with exchange couplings (12 atoms, 686 k-points, spin-polarised): 66 min on 16 vCPUs (AMD EPYC).", "UppASD, classical Heisenberg Monte Carlo temperature scan with the model's ground state (4 spins and 604 couplings per cell, supercells of some thousands of spins): 61 s on 16 vCPUs (AMD EPYC).", "Together these used 18 vCPU-hours."]}}